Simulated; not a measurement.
{"formula": "CaPtAl2", "space_group": "Cmcm", "property": "relaxed structure and formation energy", "method": {"name": "r²SCAN", "program": "dft", "known_error": "On alloys and other crystals with few anions or none in our tests, it missed measured formation enthalpies by 0.05 eV per atom and volumes by 1.5% on average. Its competing phases and elements may have used one too. Put on one zero, their energies agreed within 0.13 meV per atom in nine of ten, but about one magnetic run in fifty ended in another state."}, "notes": ["A learned potential took the relaxation's first steps, and DFT finished it. No distortion of lower symmetry was looked for, except any that an order of spins or orbitals brings, so the crystal may be unstable against one.", "The values with spin–orbit coupling rest on a further run, with no atom moved. All the others leave it out.", "The hull is built from a list of measured and predicted phases of these elements, in the same method. Most of those were relaxed by a learned potential and then loosely by DFT, which in a few left the potential's cell as it was.", "In our tests the cohesive energies of 22 transition metals missed by 0.4 eV per atom on average, and a compound carries its elements' errors in proportion.", "The states at the Fermi level are averaged over about 0.1 eV.", "The formation energy is relative to fcc Ca, fcc Pt and fcc Al.", "Our list of phases has no other structure of this formula, so none was compared."], "values": {"formation_energy_eV_per_atom": -0.934, "energy_above_hull_meV_per_atom": 0, "cohesive_energy_eV_per_atom": 4.67, "band_gap_eV": 0.0, "states_at_fermi_level_per_eV_per_atom": 0.38, "unenhanced_sommerfeld_coefficient_mJ_per_K2_per_mol_of_atoms": 0.9, "density_g_per_cm3": 6.01, "volume_Å3_per_atom": 19.98, "magnetic_order": "none", "formation_energy_with_spin_orbit_eV_per_atom": -0.929, "band_gap_with_spin_orbit_eV": 0.0, "states_at_fermi_level_with_spin_orbit_per_eV_per_atom": 0.38, "dimensions_of_bonding": 3, "is_polar": false, "nearest_neighbours_Å": {"Pt–Al": 2.54, "Ca–Pt": 2.9}, "neighbours": {"Ca": "3 Pt (1 at 2.90 and 2 at 3.16 Å) and 10 Al (2 at 3.24, 4 at 3.26 and 4 at 3.44 Å)", "Pt": "6 Al (2 at 2.54 and 4 at 2.58 Å) and 3 Ca (1 at 2.90 and 2 at 3.16 Å)", "Al": "3 Pt (1 at 2.54 and 2 at 2.58 Å), 3 Al (1 at 2.79 and 2 at 2.88 Å) and 5 Ca (1 at 3.24, 2 at 3.26 and 2 at 3.44 Å)"}, "shortest_distances_of_other_pairs_Å": {"Ca–Ca": 3.81}, "lowest_mixture_of_other_formulas": [{"formula": "Ca2Pt2Al3", "space_group": "C2/m", "share_of_atoms": 0.583, "formation_energy_eV_per_atom": -0.966, "structure_is_from": "Alexandria"}, {"formula": "Ca2Pt3Al9", "space_group": "Cmcm", "share_of_atoms": 0.292, "formation_energy_eV_per_atom": -0.869}, {"formula": "Ca2PtAl3", "space_group": "P6_3/mmc", "share_of_atoms": 0.125, "formation_energy_eV_per_atom": -0.747, "structure_is_from": "Alexandria"}], "energy_above_that_mixture_meV_per_atom": -24}, "structure": {"cell": {"a": 4.191, "b": 10.539, "c": 7.236}, "sites": [["Ca", "4c", 0, 0.0573, 0.25], ["Pt", "4c", 0, 0.782, 0.25], ["Al", "8f", 0, 0.3351, 0.0571]], "relaxed_in": "r²SCAN", "before_relaxation": {"source": "a calculated one from the Open Quantum Materials Database", "space_group": "Cmcm", "cell": {"a": 4.212, "b": 10.473, "c": 7.249}, "sites": [["Ca", "4c", 0, 0.0596, 0.25], ["Pt", "4c", 0, 0.7822, 0.25], ["Al", "8f", 0, 0.3402, 0.0562]]}}, "notes_on_the_results": {"notes": ["The relaxed crystal is itself among the listed phases, one built by analogy with a form of CaPtIn₂.", "No moments survive from a start with parallel spins."]}, "run_times": {"relaxation_and_ground_state": ["The learned potential PET-MAD, first guess at the structure, which DFT may not use (8 atoms): 11 s on 4 vCPUs (Intel Xeon).", "r²SCAN single point, 4 runs (8 atoms): from 11 s (240 k-points, light settings) to 19 s (240 k-points, spin-polarised, light settings) on 4 vCPUs (AMD EPYC), summing to 63 s.", "r²SCAN relaxation, 2 runs (8 atoms): 10 s (540 k-points, 4 steps) and 12 s (240 k-points, 6 steps) on 16 vCPUs (AMD EPYC).", "r²SCAN single point with band energies (8 atoms, 288 k-points, bands at 244 k-points): 13 s on 16 vCPUs (AMD EPYC).", "r²SCAN single point with density of states (8 atoms, 108 k-points, 864-point k-mesh for the density of states): 17 s on 4 vCPUs (AMD EPYC).", "r²SCAN+SOC single point with density of states (8 atoms, 108 k-points, 864-point k-mesh for the density of states): 23 s on 16 vCPUs (AMD EPYC).", "Together these used 22 vCPU-minutes."]}}